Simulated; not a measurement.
{"series": "Selective deposition: a molecule's loss from a layer of Hhfac [hexafluoroacetylacetone (enol)] on amorphous Si₃N₄ with 4.3 NH₂ and 4.3 NH per nm², by each co-reactant", "what_changes": "the co-reactant", "about": "These values are gathered from the members' own records, and the series may have further members that aren't given here. A pair of members is compared in the methods that have both. The methods disagree on it if two put it in opposite orders, each by more than any stated margin, and it's otherwise too close to tell if one is within that margin. Signs are counted likewise. A percentage is null where the mean size is within the margin. Agreement between methods doesn't show that they're right.", "quantities": [{"quantity": "the energy of the fastest reaction's top, from the reactants, in eV", "methods_and_checks": ["Each member is the first loss from one small, full layer, of a molecule from its better-held half (or of the nearest pairs, for a disulfide). A molecule's going back as it came is left out of the losses by heat. Which sorts were searched depends on what lies near those molecules, such as a proton of the face's, so a difference between members may be their packings' doing. A lower path, or another reaction altogether, may exist. Plane-wave PAW DFT on slabs in the DFT code. Learned potentials proposed the structures, r²SCAN+rVV10 converged them, and any other method is a single point on those. Energies have no zero-point terms. The fastest of the searched reactions is taken for each member, by transition-state theory at 250 °C and 10 Pa, so its sort can change along the series. No rate can exceed the gas's collisions with a site. A star marks what is bound to the surface, and an amorphous face is one small patch, whose sites may not be typical. A product can fall back until its by-product leaves, or until a further step uses it up, which is assumed to take a second. An H atom that splits off an arriving molecule on a metal is assumed not to return. This method's transition states missed our check against measurements: r²SCAN+rVV10 put 18 of 19, mostly of small molecules on silicon and metals, lower against the gas than experiments do, and was off by 0.38 eV on average (76% of their mean size, or 3.7 decades in a rate at 250 °C), and rev-vdW-DF2 by 0.30 eV (59%). A second check judged r²SCAN+rVV10's mean errors by pass marks that we fixed beforehand. Its measurements are mostly of small molecules, and its desorptions mostly of weakly bound ones, near 200 K. The 55 free-energy barriers to desorption from metals were 22% off, mostly too high, which passes, but is no better than guessing one value for all (rev-vdW-DF2 was 30% off, mostly too low, and misses). Without Au and Ag r²SCAN+rVV10's error is 32%, which would miss. The 31 on bare oxides and graphite were 18% off, which passes (rev-vdW-DF2 was 29% off, and misses). The 20 prefactors of desorption were 1.5 decades off, mostly too high, which only just passes, but is no better than guessing one value for all. The 16 free-energy barriers to a first reaction on metals were 26% off, mostly too low, which misses (rev-vdW-DF2 was 26% off, mostly too low, and misses). The 14 free-energy barriers to a layer's decomposition on metals were 51% off, mostly too high, which misses, and is no better than guessing one value for all (rev-vdW-DF2 was 50% off, and misses). The worst was four times too high, in a perfect layer that left its fragments no free site, and 3 more layers gave no value. The 10 chances that a precursor reacts at a collision were 4.2 decades off, too high in 8, which misses, and is no better than guessing one value for all (rev-vdW-DF2 was 4.0 decades off, too high in 8, and misses). About half of those references are our estimates from the dose that saturates a face, whereas the calculation is for its best site. The 12 chances that H₂ or CH₄ reacts at a collision with a metal were 1.6 decades off, too high in 12, which passes (rev-vdW-DF2 was 1.0 decades off, too high in 10, and passes). The 43 full layers' densities were 27% off, which misses. On metals the outcome was right for 42 of 43 molecules that react on heating, and 18 of 27 that leave whole, which misses. Another 5 of its slowest cases hadn't ended. No rate was checked for a precursor of Mo, Ru or Hf, on a native oxide, or for any precursor on a layer. These are calculated steps on ideal slabs, and no forecast of whether or where a film grows, even where the methods agree. A rule that we built on such steps called 22 of 50 published cases of selective deposition rightly (44%), where always saying “no selectivity” gets 25."], "members": [{"member": "H₂ [hydrogen]", "note": "C₅HF₆O₂* + H₂ → Hhfac + H*.", "r²SCAN+rVV10": 1.91, "rev-vdW-DF2": 1.87, "optB88-vdW": 1.93, "HSE06-D3(BJ)": 1.99, "ωB97M-V": 2.22}, {"member": "H₂O [water]", "note": "C₅HF₆O₂* + H₂O → Hhfac + OH*.", "r²SCAN+rVV10": 0.75, "rev-vdW-DF2": 0.77, "optB88-vdW": 0.78, "HSE06-D3(BJ)": 0.89, "ωB97M-V": 0.97}], "agreement": {"margin": 0.03, "all methods": {"on_each_member's_sign": {"agree": 2, "disagree": 0}, "on_each_pair's_order": {"agree": 1, "disagree": 0}}, "rev-vdW-DF2 against r²SCAN+rVV10": {"on_each_member's_sign": {"agree": 2, "disagree": 0}, "on_each_pair's_order": {"agree": 1, "disagree": 0}, "mean_difference": -0.01, "mean_absolute_difference_as_percent_of_the_mean_size": 2.3, "mean_absolute_difference_in_changes_between_members_as_percent_of_their_mean_size": 5.2}, "optB88-vdW against r²SCAN+rVV10": {"on_each_member's_sign": {"agree": 2, "disagree": 0}, "on_each_pair's_order": {"agree": 1, "disagree": 0}, "mean_difference": 0.025, "mean_absolute_difference_as_percent_of_the_mean_size": 1.9, "mean_absolute_difference_in_changes_between_members_as_percent_of_their_mean_size": 0.9}, "HSE06-D3(BJ) against r²SCAN+rVV10": {"on_each_member's_sign": {"agree": 2, "disagree": 0}, "on_each_pair's_order": {"agree": 1, "disagree": 0}, "mean_difference": 0.11, "mean_absolute_difference_as_percent_of_the_mean_size": 8.3, "mean_absolute_difference_in_changes_between_members_as_percent_of_their_mean_size": 5.2}, "ωB97M-V against r²SCAN+rVV10": {"on_each_member's_sign": {"agree": 2, "disagree": 0}, "on_each_pair's_order": {"agree": 1, "disagree": 0}, "mean_difference": 0.265, "mean_absolute_difference_as_percent_of_the_mean_size": 19.9, "mean_absolute_difference_in_changes_between_members_as_percent_of_their_mean_size": 7.8}}}, {"quantity": "the fastest reaction's barrier from the bound molecule, in eV", "methods_and_checks": ["Each member is the first loss from one small, full layer, of a molecule from its better-held half (or of the nearest pairs, for a disulfide). A molecule's going back as it came is left out of the losses by heat. Which sorts were searched depends on what lies near those molecules, such as a proton of the face's, so a difference between members may be their packings' doing. A lower path, or another reaction altogether, may exist. Plane-wave PAW DFT on slabs in the DFT code. Learned potentials proposed the structures, r²SCAN+rVV10 converged them, and any other method is a single point on those. Energies have no zero-point terms. The fastest of the searched reactions is taken for each member, by transition-state theory at 250 °C and 10 Pa, so its sort can change along the series. No rate can exceed the gas's collisions with a site. A star marks what is bound to the surface, and an amorphous face is one small patch, whose sites may not be typical. A product can fall back until its by-product leaves, or until a further step uses it up, which is assumed to take a second. An H atom that splits off an arriving molecule on a metal is assumed not to return. This method's transition states missed our check against measurements: r²SCAN+rVV10 put 18 of 19, mostly of small molecules on silicon and metals, lower against the gas than experiments do, and was off by 0.38 eV on average (76% of their mean size, or 3.7 decades in a rate at 250 °C), and rev-vdW-DF2 by 0.30 eV (59%). A second check judged r²SCAN+rVV10's mean errors by pass marks that we fixed beforehand. Its measurements are mostly of small molecules, and its desorptions mostly of weakly bound ones, near 200 K. The 55 free-energy barriers to desorption from metals were 22% off, mostly too high, which passes, but is no better than guessing one value for all (rev-vdW-DF2 was 30% off, mostly too low, and misses). Without Au and Ag r²SCAN+rVV10's error is 32%, which would miss. The 31 on bare oxides and graphite were 18% off, which passes (rev-vdW-DF2 was 29% off, and misses). The 20 prefactors of desorption were 1.5 decades off, mostly too high, which only just passes, but is no better than guessing one value for all. The 16 free-energy barriers to a first reaction on metals were 26% off, mostly too low, which misses (rev-vdW-DF2 was 26% off, mostly too low, and misses). The 14 free-energy barriers to a layer's decomposition on metals were 51% off, mostly too high, which misses, and is no better than guessing one value for all (rev-vdW-DF2 was 50% off, and misses). The worst was four times too high, in a perfect layer that left its fragments no free site, and 3 more layers gave no value. The 10 chances that a precursor reacts at a collision were 4.2 decades off, too high in 8, which misses, and is no better than guessing one value for all (rev-vdW-DF2 was 4.0 decades off, too high in 8, and misses). About half of those references are our estimates from the dose that saturates a face, whereas the calculation is for its best site. The 12 chances that H₂ or CH₄ reacts at a collision with a metal were 1.6 decades off, too high in 12, which passes (rev-vdW-DF2 was 1.0 decades off, too high in 10, and passes). The 43 full layers' densities were 27% off, which misses. On metals the outcome was right for 42 of 43 molecules that react on heating, and 18 of 27 that leave whole, which misses. Another 5 of its slowest cases hadn't ended. No rate was checked for a precursor of Mo, Ru or Hf, on a native oxide, or for any precursor on a layer. These are calculated steps on ideal slabs, and no forecast of whether or where a film grows, even where the methods agree. A rule that we built on such steps called 22 of 50 published cases of selective deposition rightly (44%), where always saying “no selectivity” gets 25."], "members": [{"member": "H₂ [hydrogen]", "note": "C₅HF₆O₂* + H₂ → Hhfac + H*.", "r²SCAN+rVV10": 1.97, "rev-vdW-DF2": 1.93, "optB88-vdW": 2.02, "HSE06-D3(BJ)": 2.06, "ωB97M-V": 2.29}, {"member": "H₂O [water]", "note": "C₅HF₆O₂* + H₂O → Hhfac + OH*.", "r²SCAN+rVV10": 1.12, "rev-vdW-DF2": 1.06, "optB88-vdW": 1.12, "HSE06-D3(BJ)": 1.18, "ωB97M-V": 1.29}], "agreement": {"margin": 0.03, "all methods": {"on_each_member's_sign": {"agree": 2, "disagree": 0}, "on_each_pair's_order": {"agree": 1, "disagree": 0}}, "rev-vdW-DF2 against r²SCAN+rVV10": {"on_each_member's_sign": {"agree": 2, "disagree": 0}, "on_each_pair's_order": {"agree": 1, "disagree": 0}, "mean_difference": -0.05, "mean_absolute_difference_as_percent_of_the_mean_size": 3.2, "mean_absolute_difference_in_changes_between_members_as_percent_of_their_mean_size": 2.4}, "optB88-vdW against r²SCAN+rVV10": {"on_each_member's_sign": {"agree": 2, "disagree": 0}, "on_each_pair's_order": {"agree": 1, "disagree": 0}, "mean_difference": 0.025, "mean_absolute_difference_as_percent_of_the_mean_size": 1.6, "mean_absolute_difference_in_changes_between_members_as_percent_of_their_mean_size": 5.9}, "HSE06-D3(BJ) against r²SCAN+rVV10": {"on_each_member's_sign": {"agree": 2, "disagree": 0}, "on_each_pair's_order": {"agree": 1, "disagree": 0}, "mean_difference": 0.075, "mean_absolute_difference_as_percent_of_the_mean_size": 4.9, "mean_absolute_difference_in_changes_between_members_as_percent_of_their_mean_size": 3.5}, "ωB97M-V against r²SCAN+rVV10": {"on_each_member's_sign": {"agree": 2, "disagree": 0}, "on_each_pair's_order": {"agree": 1, "disagree": 0}, "mean_difference": 0.245, "mean_absolute_difference_as_percent_of_the_mean_size": 15.9, "mean_absolute_difference_in_changes_between_members_as_percent_of_their_mean_size": 17.6}}}, {"quantity": "the fastest reaction's effective free-energy barrier G at 250 °C and 10 Pa, in eV, such that its rate for a site is (kT/h) exp(−G/kT)", "methods_and_checks": ["Each member is the first loss from one small, full layer, of a molecule from its better-held half (or of the nearest pairs, for a disulfide). A molecule's going back as it came is left out of the losses by heat. Which sorts were searched depends on what lies near those molecules, such as a proton of the face's, so a difference between members may be their packings' doing. A lower path, or another reaction altogether, may exist. Plane-wave PAW DFT on slabs in the DFT code. Learned potentials proposed the structures, r²SCAN+rVV10 converged them, and any other method is a single point on those. Energies have no zero-point terms. The fastest of the searched reactions is taken for each member, by transition-state theory at 250 °C and 10 Pa, so its sort can change along the series. No rate can exceed the gas's collisions with a site. A star marks what is bound to the surface, and an amorphous face is one small patch, whose sites may not be typical. A product can fall back until its by-product leaves, or until a further step uses it up, which is assumed to take a second. An H atom that splits off an arriving molecule on a metal is assumed not to return. This method's transition states missed our check against measurements: r²SCAN+rVV10 put 18 of 19, mostly of small molecules on silicon and metals, lower against the gas than experiments do, and was off by 0.38 eV on average (76% of their mean size, or 3.7 decades in a rate at 250 °C), and rev-vdW-DF2 by 0.30 eV (59%). A second check judged r²SCAN+rVV10's mean errors by pass marks that we fixed beforehand. Its measurements are mostly of small molecules, and its desorptions mostly of weakly bound ones, near 200 K. The 55 free-energy barriers to desorption from metals were 22% off, mostly too high, which passes, but is no better than guessing one value for all (rev-vdW-DF2 was 30% off, mostly too low, and misses). Without Au and Ag r²SCAN+rVV10's error is 32%, which would miss. The 31 on bare oxides and graphite were 18% off, which passes (rev-vdW-DF2 was 29% off, and misses). The 20 prefactors of desorption were 1.5 decades off, mostly too high, which only just passes, but is no better than guessing one value for all. The 16 free-energy barriers to a first reaction on metals were 26% off, mostly too low, which misses (rev-vdW-DF2 was 26% off, mostly too low, and misses). The 14 free-energy barriers to a layer's decomposition on metals were 51% off, mostly too high, which misses, and is no better than guessing one value for all (rev-vdW-DF2 was 50% off, and misses). The worst was four times too high, in a perfect layer that left its fragments no free site, and 3 more layers gave no value. The 10 chances that a precursor reacts at a collision were 4.2 decades off, too high in 8, which misses, and is no better than guessing one value for all (rev-vdW-DF2 was 4.0 decades off, too high in 8, and misses). About half of those references are our estimates from the dose that saturates a face, whereas the calculation is for its best site. The 12 chances that H₂ or CH₄ reacts at a collision with a metal were 1.6 decades off, too high in 12, which passes (rev-vdW-DF2 was 1.0 decades off, too high in 10, and passes). The 43 full layers' densities were 27% off, which misses. On metals the outcome was right for 42 of 43 molecules that react on heating, and 18 of 27 that leave whole, which misses. Another 5 of its slowest cases hadn't ended. No rate was checked for a precursor of Mo, Ru or Hf, on a native oxide, or for any precursor on a layer. These are calculated steps on ideal slabs, and no forecast of whether or where a film grows, even where the methods agree. A rule that we built on such steps called 22 of 50 published cases of selective deposition rightly (44%), where always saying “no selectivity” gets 25."], "members": [{"member": "H₂ [hydrogen]", "note": "C₅HF₆O₂* + H₂ → Hhfac + H*. In r²SCAN+rVV10 that rate is 10^-17.3 s⁻¹.", "r²SCAN+rVV10": 3.14, "rev-vdW-DF2": 3.1, "optB88-vdW": 3.16, "HSE06-D3(BJ)": 3.23, "ωB97M-V": 3.45}, {"member": "H₂O [water]", "note": "C₅HF₆O₂* + H₂O → Hhfac + OH*. In r²SCAN+rVV10 that rate is 10^-8.1 s⁻¹.", "r²SCAN+rVV10": 2.19, "rev-vdW-DF2": 2.2, "optB88-vdW": 2.22, "HSE06-D3(BJ)": 2.33, "ωB97M-V": 2.4}], "agreement": {"margin": 0.05, "all methods": {"on_each_member's_sign": {"agree": 2, "disagree": 0}, "on_each_pair's_order": {"agree": 1, "disagree": 0}}, "rev-vdW-DF2 against r²SCAN+rVV10": {"on_each_member's_sign": {"agree": 2, "disagree": 0}, "on_each_pair's_order": {"agree": 1, "disagree": 0}, "mean_difference": -0.015, "mean_absolute_difference_as_percent_of_the_mean_size": 0.9, "mean_absolute_difference_in_changes_between_members_as_percent_of_their_mean_size": 5.3}, "optB88-vdW against r²SCAN+rVV10": {"on_each_member's_sign": {"agree": 2, "disagree": 0}, "on_each_pair's_order": {"agree": 1, "disagree": 0}, "mean_difference": 0.025, "mean_absolute_difference_as_percent_of_the_mean_size": 0.9, "mean_absolute_difference_in_changes_between_members_as_percent_of_their_mean_size": 1.1}, "HSE06-D3(BJ) against r²SCAN+rVV10": {"on_each_member's_sign": {"agree": 2, "disagree": 0}, "on_each_pair's_order": {"agree": 1, "disagree": 0}, "mean_difference": 0.115, "mean_absolute_difference_as_percent_of_the_mean_size": 4.3, "mean_absolute_difference_in_changes_between_members_as_percent_of_their_mean_size": 5.3}, "ωB97M-V against r²SCAN+rVV10": {"on_each_member's_sign": {"agree": 2, "disagree": 0}, "on_each_pair's_order": {"agree": 1, "disagree": 0}, "mean_difference": 0.26, "mean_absolute_difference_as_percent_of_the_mean_size": 9.8, "mean_absolute_difference_in_changes_between_members_as_percent_of_their_mean_size": 10.5}}}]}